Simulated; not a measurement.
{"formula": "ZrTi3Au4", "space_group": "P4mm", "property": "plasma frequency and Fermi velocity", "method": {"name": "r²SCAN", "program": "The DFT code and BoltzTraP2 26.3.1", "known_error": "In our tests on 28 metals, its plasma frequencies missed the measured ones by 13% in the median and were mostly too high, most of all in the magnets Fe and FeSn, at 1.7 and 2.6 times the measured."}, "notes": ["BoltzTraP2 interpolated the bands from 880 irreducible k-points. The sums over the Fermi surface are at 300 K, without spin–orbit coupling. The plasma frequency is Drude's, unscreened. All electrons are taken to have one mean free path λ, which isn't calculated. Correlations that make electrons heavier are left out."], "values": {"plasma_frequency_eV": 3.68, "rms_fermi_velocity_1e5_m_per_s": 4.19, "resistivity_times_mean_free_path_1e-16_ohm_m2": 16.7, "lowest_plasma_frequency_eV": 2.97, "highest_plasma_frequency_eV": 3.98, "resistivity_times_mean_free_path_along_best_axis_1e-16_ohm_m2": 14.2, "resistivity_times_mean_free_path_along_worst_axis_1e-16_ohm_m2": 25.8}, "structure": {"cell": {"a": 4.789, "c": 6.153}, "sites": [["Zr", "1a", 0, 0, 0], ["Ti", "1b", 0.5, 0.5, 0.0074], ["Ti", "2c", 0.5, 0, 0.2839], ["Au", "1a", 0, 0, 0.498], ["Au", "1b", 0.5, 0.5, 0.5008], ["Au", "2c", 0.5, 0, 0.7694]], "relaxed_in": "r²SCAN", "starting_structure": "a calculated one from the Open Quantum Materials Database"}, "ground_state": {"method": "r²SCAN", "program": "dft", "energy_above_hull_meV_per_atom": 40, "magnetic_order": "none"}, "notes_on_the_results": {"notes": ["The plasma frequency is 3.98 eV in the ab plane and 2.97 along c, with a root mean square of 3.68. On their own k-mesh, these sums have 0.52 states per eV and atom at the Fermi level.", "The resistivity times λ is 14.2 × 10⁻¹⁶ Ω m² in the ab plane and 25.8 along c, with a harmonic mean of 16.7."]}, "run_times": {"this_property": ["r²SCAN single point with band energies, 2 runs (8 atoms, 320 k-points): 29 s (bands at 60 k-points) and 42 s (bands at 144 k-points) on 4 vCPUs (AMD EPYC).", "r²SCAN single point with band energies, 5 runs (8 atoms, 320 k-points): from 15 s (bands at 356 k-points) to 24 s (bands at 880 k-points) on 16 vCPUs (AMD EPYC), summing to 96 s.", "BoltzTraP2, band interpolation and Boltzmann transport, 4 runs (8 atoms, 4 bands): from 3 s (60 irreducible k-points) to 7 s (880 irreducible k-points) on 4 vCPUs (AMD EPYC), summing to 17 s.", "Together these used 31 vCPU-minutes."]}}